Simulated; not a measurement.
{"formula": "C13H10O5", "space_group": "P-1", "property": "orbital make-up of the electronic states", "method": {"name": "r²SCAN+rVV10, with Löwdin's projections of the states", "program": "our DFT code", "known_error": "In our tests on 61 crystals, our DFT code and VASP agreed within 0.05 eV on a centre and 1 point on a share nine times in ten, but another choice of orbitals often changes a share by 10 to 60% of itself, and typically moves a centre by 0.1 eV, or by 0.3 for an early metal's d and 0.7 for a metal's p."}, "notes": ["Our DFT code projects the states on free atoms' orbitals, made orthogonal by Löwdin's method, and our own script averages over energy, so counts and shares are approximate.", "A shell's centre is the mean energy of the middle 80% of its filled states, over all its element's atoms, and its marks are the means around their 10% and 90% points. Its count includes its share of the bonds, so a formally empty shell has one too.", "What a shell has below the lowest energy that is counted, as in the 2s bands of N, O and F, is left out, so its count can be short.", "Energies are from the valence-band top, and states are counted down to −12 eV. A shell may have gaps between its marks, so its centre is a mean and needn't be a level. Weight in a distant band can pull a mark far out, and the centre too.", "The shares of the highest filled and the lowest empty state are means over any states that are degenerate with them. Those within 0.3 eV can differ, since a flatter band nearby can outweigh that state.", "The rest of the states lies in shells that aren't named, such as most elements' outer s, or in no orbital, as between the atoms.", "The remaining notes are on the crystal's structure and ground state.", "In a crystal of molecules, the gap in r²SCAN+rVV10 was typically 35 to 45% narrower than by G₀W₀ in our tests."], "structure": {"cell": {"a": 6.889, "b": 8.534, "c": 9.505, "alpha": 83.28, "beta": 88.21, "gamma": 74.8}, "sites": [["C", "2i", 0.0143, 0.3482, 0.2837], ["C", "2i", 0.0382, 0.2538, 0.4155], ["C", "2i", 0.0904, 0.702, 0.4722], ["C", "2i", 0.1431, 0.5117, 0.7409], ["C", "2i", 0.1811, 0.281, 0.1891], ["C", "2i", 0.2154, 0.1145, 0.4137], ["C", "2i", 0.2425, 0.5583, 0.4947], ["C", "2i", 0.2341, 0.7015, 0.0533], ["C", "2i", 0.2693, 0.4653, 0.6277], ["C", "2i", 0.2906, 0.918, 0.1627], ["C", "2i", 0.3401, 0.1482, 0.2808], ["C", "2i", 0.3673, 0.0442, 0.8226], ["C", "2i", 0.4368, 0.0017, 0.2071], ["H", "2i", 0.0677, 0.7765, 0.3706], ["H", "2i", 0.1634, 0.4404, 0.844], ["H", "2i", 0.1456, 0.6571, 0.1385], ["H", "2i", 0.1335, 0.7888, 0.9777], ["H", "2i", 0.2644, 0.9781, 0.7914], ["H", "2i", 0.3267, 0.6002, 0.0025], ["H", "2i", 0.341, 0.5143, 0.4086], ["H", "2i", 0.3078, 0.148, 0.8813], ["H", "2i", 0.3892, 0.3534, 0.6417], ["H", "2i", 0.4319, 0.8409, 0.6079], ["O", "2i", 0.1093, 0.9749, 0.1745], ["O", "2i", 0.2012, 0.3248, 0.0651], ["O", "2i", 0.2616, -0.0023, 0.5037], ["O", "2i", 0.3732, 0.778, 0.1102], ["O", "2i", 0.4765, 0.233, 0.3221]], "relaxed_in": "r²SCAN+rVV10", "starting_structure": "a measured one from the Crystallography Open Database"}, "values": {"filled_shells": {"C 2p": {"electrons_per_atom": 2.6, "centre_eV": -5.01, "lower_mark_eV": -9.4, "upper_mark_eV": -1.2}, "H 1s": {"electrons_per_atom": 0.6, "centre_eV": -5.58, "lower_mark_eV": -9.7, "upper_mark_eV": -2.9}, "O 2p": {"electrons_per_atom": 4.5, "centre_eV": -3.82, "lower_mark_eV": -7.6, "upper_mark_eV": -0.8}}, "shares_within_0.3_eV_of_the_valence_band_top_percent": {"O 2p": 59, "C 2p": 36, "H 1s": 1, "the rest": 4}, "shares_within_0.3_eV_of_the_conduction_band_bottom_percent": {"C 2p": 74, "O 2p": 23, "the rest": 3}, "shares_of_the_highest_filled_state_percent": {"O 2p": 61, "C 2p": 34, "H 1s": 1, "the rest": 4}, "shares_of_the_lowest_empty_state_percent": {"C 2p": 74, "O 2p": 23, "the rest": 3}}, "ground_state": {"method": "r²SCAN+rVV10", "program": "our DFT code", "energy_above_hull_meV_per_atom": 281, "magnetic_order": "none"}, "notes_on_the_results": {"notes": ["The remaining notes are on the crystal's structure and ground state.", "Its volume ends 7% smaller than in the measured structure from which it began. The calculation leaves out thermal and zero-point expansion."]}, "run_times": {"this_property": ["Our DFT code, r²SCAN+rVV10 single point with density of states (56 atoms, 36 k-points, 378-point k-mesh for the density of states): 2.1 min on 16 vCPUs (AMD EPYC)."]}}